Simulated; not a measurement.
{"formula": "HfMo2O8", "space_group": "C2/c", "property": "band gap", "method": {"name": "HSE06, without phonons or spin–orbit coupling, but for the values that name the coupling", "program": "dft", "known_error": "In our tests on 35 oxides of early transition metals to which it gave over 4 eV, HSE06's gap was always wider than the measured one, mostly an edge of absorption, by 1.0 eV on average."}, "notes": ["The change that spin–orbit coupling makes to the gap is from HSE06 made self-consistent with it.", "Coordinates of k are in the reciprocal axes of the conventional cell."], "values": {"band_gap_eV": 4.38, "gap_type": "indirect", "valence_top_at": "zone-boundary point k = (1, 0, 0)", "conduction_bottom_at": "Γ", "least_direct_gap_eV": 4.45, "least_direct_gap_at": "Γ", "band_gap_with_spin_orbit_eV": 4.38, "least_direct_gap_with_spin_orbit_eV": 4.45}, "structure": {"cell": {"a": 11.455, "b": 7.881, "c": 7.444, "beta": 122.29}, "sites": [["Hf", "4e", 0, 0.0192, 0.25], ["Mo", "8f", 0.2179, 0.2781, 0.7577], ["O", "8f", 0.093, 0.1127, 0.5799], ["O", "8f", 0.1334, 0.4629, 0.6639], ["O", "8f", 0.1451, 0.2034, 0.2872], ["O", "8f", 0.1533, 0.1644, 0.9381]], "relaxed_in": "r²SCAN", "starting_structure": "a calculated one from the Materials Project"}, "ground_state": {"method": "r²SCAN", "program": "dft", "energy_above_hull_meV_per_atom": 0, "band_gap_eV": 3.32, "band_gap_with_spin_orbit_eV": 3.32, "magnetic_order": "none"}, "run_times": {"this_property": ["HSE06 single point with band energies, 2 runs (22 atoms): 47 s (16 k-points, bands at 1 k-point) and 86 s (3×3×3 k-mesh, bands at 3 k-points) on 16 vCPUs (Intel Xeon).", "HSE06+SOC single point with band energies (22 atoms, 16 k-points, bands at 1 k-point): 2.0 min on 32 vCPUs (AMD EPYC).", "Together these used 1.7 vCPU-hours."]}}